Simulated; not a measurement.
{"formula": "NaMgCoH6", "space_group": "F-43m", "property": "orbital make-up of the electronic states", "method": {"name": "r²SCAN, with Löwdin's projections of the states", "program": "our DFT code", "known_error": "In our tests on 61 crystals, our DFT code and VASP agreed within 0.05 eV on a centre and 1 point on a share nine times in ten, but another choice of orbitals often changes a share by 10 to 60% of itself, and typically moves a centre by 0.1 eV, or by 0.3 for an early metal's d and 0.7 for a metal's p."}, "notes": ["Our DFT code projects the states on free atoms' orbitals, made orthogonal by Löwdin's method, and our own script averages over energy, so counts and shares are approximate.", "A shell's centre is the mean energy of the middle 80% of its filled states, over all its element's atoms, and its marks are the means around their 10% and 90% points. Its count includes its share of the bonds, so a formally empty shell has one too.", "Energies are from the valence-band top, and states are counted down to −12 eV. A shell may have gaps between its marks, so its centre is a mean and needn't be a level. Weight in a distant band can pull a mark far out, and the centre too.", "The shares of the highest filled and the lowest empty state are means over any states that are degenerate with them. Those within 0.3 eV can differ, since a flatter band nearby can outweigh that state.", "The rest of the states lies in shells that aren't named, such as most elements' outer s, or in no orbital, as between the atoms. Most metals' empty p shells aren't projected on, so their neighbours' counts and shares take in part of that weight.", "The remaining notes are on the crystal's structure and ground state.", "The gap in r²SCAN is typically 20 to 30% too narrow, by our tests."], "structure": {"cell": {"a": 6.561}, "sites": [["Na", "4a", 0, 0, 0], ["Mg", "4b", 0.5, 0.5, 0.5], ["Co", "4c", 0.25, 0.25, 0.25], ["H", "24g", 0.0189, 0.25, 0.25]], "relaxed_in": "r²SCAN", "starting_structure": "a calculated one, made by putting other elements into a structure from the Materials Project or the Crystallography Open Database and relaxing it with the learned potential PET-OMat"}, "values": {"filled_shells": {"Co 3d": {"electrons_per_atom": 8.0, "centre_eV": -0.73, "lower_mark_eV": -3.0, "upper_mark_eV": 0.0}, "H 1s": {"electrons_per_atom": 1.4, "centre_eV": -2.82, "lower_mark_eV": -5.8, "upper_mark_eV": -1.2}}, "shares_within_0.3_eV_of_the_valence_band_top_percent": {"Co 3d": 94, "H 1s": 3, "the rest": 3}, "shares_within_0.3_eV_of_the_conduction_band_bottom_percent": {"Co 3d": 51, "H 1s": 38, "the rest": 10}, "shares_of_the_highest_filled_state_percent": {"Co 3d": 98, "the rest": 1}, "shares_of_the_lowest_empty_state_percent": {"Co 3d": 54, "H 1s": 37, "the rest": 9}}, "ground_state": {"method": "r²SCAN", "program": "our DFT code", "energy_above_hull_meV_per_atom": 0, "magnetic_order": "none"}, "run_times": {"this_property": ["Our DFT code, r²SCAN single point with density of states (9 atoms, 7×7×7 k-mesh, 15×15×15 k-mesh for the density of states): 20 s on 4 vCPUs (Intel Xeon)."]}}